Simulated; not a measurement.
{"formula": "MgTe", "space_group": "Fm-3m", "property": "lattice thermal conductivity", "of": {"temperature_K": 600}, "method": {"name": "the phonons' Boltzmann equation with three-phonon, four-phonon and isotope scattering, and wave-like tunnelling between branches, on forces from r²SCAN+rVV10", "program": "The DFT code, phono3py 4.13 and FourPhonon 1.3, with our own scripts for the force constants", "known_error": "In our tests near 300 K, some in PBEsol, crystals that were too anharmonic for this method or had imaginary modes came out at 0.3 to 4 times the measured value."}, "notes": ["Wavevectors q are in the reciprocal axes of the conventional cell.", "The values leave out spin–orbit coupling.", "The remaining notes are on the crystal's structure and ground state.", "Without spin–orbit coupling, a narrow gap in r²SCAN+rVV10 of a compound of Sb, Te, Hg or Tl can be too wide as well as too narrow.", "With spin–orbit coupling a gap in r²SCAN+rVV10 is usually too narrow, so it needn't be nearer the real one than the gap without."], "caution": "Some of these results are doubtful; see the notes after them.", "values": {"conductivity_W_per_m_K": null}, "structure": {"cell": {"a": 5.926}, "sites": [["Mg", "4a", 0, 0, 0], ["Te", "4b", 0.5, 0.5, 0.5]], "relaxed_in": "r²SCAN+rVV10", "starting_structure": "a calculated one from the Materials Project"}, "ground_state": {"method": "r²SCAN+rVV10", "program": "dft", "energy_above_hull_meV_per_atom": 36, "magnetic_order": "none"}, "notes_on_the_results": {"notes": ["The conductivity isn't settled, since in displacements as large as thermal motion's at 600 K the cubic forces are 34.4% of the harmonic ones, and we trust force constants of the lattice at rest only up to 30%. The fitted force constants give no imaginary phonon.", "Its phonons' widths are on average 18.4% of their frequencies, counting none as over 100%, where we trust this perturbation theory only up to 8%. Without four-phonon scattering, whose calculated rates are unsure once they are so high, the mean width would be 10.6%. The solution itself came to 2.21 W/(m K), as a mean over directions. That and the figures below may be far off, and count as no values. In our tests, crystals that were too anharmonic mostly came out at 0.4 to 0.9 times their measured conductivities, but CuI at 4 times. The force constants were fitted to the forces in 72 randomly displaced supercells, with Born charges found by perturbation theory with r²SCAN.", "The heat capacity is 1.58 MJ/(m³ K). In displacements as large as classical thermal motion's, the cubic forces are 34% of the harmonic ones. The strongest bonds set that figure, which says little of a loosely held atom. Over all the modes, most of which carry little heat, the phonons' widths are on average 18.4% of their frequencies, and would be 10.6% without four-phonon scattering. Four-phonon collisions make 34% of the scattering of those that carry the heat.", "Half of the heat is carried by phonons below 44 cm⁻¹, and nine tenths below 91, in a spectrum that reaches 285 and whose widest gap runs from 126 to 150. Half is carried by free paths of over 18 nm, in modes that hold 0.87% of the heat capacity. Half is carried by phonons that are faster than 2.4 km/s, and half by those that live longer than 7.9 ps. These medians follow whichever modes still carry the heat, so more scattering can raise them.", "By frequency, in steps of 20 cm⁻¹ from zero, the shares of the heat are 16, 31, 16, 20, 8 and 4%, with 4% above 120. By branch, counted from the lowest at each wavevector, they are 32, 34, 30, 0, 0 and 4%.", "These are the 8 modes with the largest shares of the heat on this mesh of 9,261 wavevectors, each with its number of equivalent wavevectors, its frequency, speed and lifetime, and their joint share: branch 3 at q = (1/21, 1/21, 1/21), ×8, 21 cm⁻¹, 4.5 km/s, 91 ps, 11.3%; branch 1 at q = (2/21, 0, 0), ×6, 14 cm⁻¹, 2.5 km/s, 180 ps, 4.8%; branch 2 at q = (2/21, 0, 0), ×6, 14 cm⁻¹, 2.5 km/s, 180 ps, 4.8%; branch 1 at q = (4/21, 2/21, 0), ×24, 30 cm⁻¹, 2.3 km/s, 74 ps, 4.5%; branch 2 at q = (2/21, 2/21, 0), ×12, 20 cm⁻¹, 2.5 km/s, 96 ps, 4.3%; branch 1 at q = (1/7, 1/21, 1/21), ×24, 22 cm⁻¹, 2.4 km/s, 21 ps, 1.5%; branch 3 at q = (2/21, 2/21, 0), ×12, 34 cm⁻¹, 4.2 km/s, 12 ps, 1.5%; branch 1 at q = (2/7, 2/21, 0), ×24, 40 cm⁻¹, 1.9 km/s, 34 ps, 1.4%. The modes nearest Γ also stand for the longer waves that the mesh misses, so their shares, and those of the lowest frequencies, depend on the mesh. The four-phonon rates are sampled at random, so the lifetime and share of a mode that is scattered mostly that way can be far off.", "It would be 59% higher without four-phonon scattering, 1% higher with one isotope of each element, and the same by relaxation times, which treat every collision as resisting the flow. Tunnelling between modes gives 7% of it, or 0.16 W/(m K), which is left out of the shares of the heat above. Our own correction for the longest sound waves, which phono3py's mesh samples poorly, gives 10% of the conductivity. In grains of 100 nm, whose walls scatter every phonon, it is 1.51 W/(m K), or 68% as much. That includes 0.16 W/(m K) of tunnelling, which was calculated again with the walls' scattering added to the modes' widths. Of the heat in those grains, tunnelling aside, half is carried below 62 cm⁻¹ and nine tenths below 104, and the lowest three branches carry 94%. Tunnelling isn't calculated again for the mean values without four-phonon scattering and with one isotope of each element, but is held at 0.16 W/(m K).", "By the fitted force constants, the lowest optical mode at Γ is 153 cm⁻¹, with 84% of its kinetic energy on Mg and 16% on Te; and the lowest mode of the waves that double the cell, at X, is 51 cm⁻¹, moving the atoms mostly across the wavevector, with 78% of its kinetic energy on Te and 22% on Mg. A mode can be low because its atoms are heavy, so these shares needn't show which atom is held most loosely.", "At 600 K its phonons are strongly damped. Heat then also shifts their frequencies, which is left out, and can change the value by a third or more.", "A separate calculation of its harmonic spectrum, by frozen waves, found no imaginary mode at its own wavevectors.", "The remaining notes are on the crystal's structure and ground state.", "The crystal lies 36 meV per atom above another structure of this formula, a measured one (COD 1538744) in space group P6_3mc."]}, "run_times": {"this_property": ["Drawing of randomly displaced supercells: 1 s on 4 vCPUs (AMD EPYC).", "r²SCAN+rVV10 single point, 36 runs: from 5 s (22 atoms, 18 k-points) to 31 s (30 atoms, 3×3×3 k-mesh) on 16 vCPUs, summing to 6.0 min.", "r²SCAN+rVV10 single point, 40 runs: from 13 s (18 atoms, 12 k-points) to 27 s (26 atoms, 9 k-points) on 4 vCPUs (Intel Xeon), summing to 14 min.", "r²SCAN DFPT permittivity and Born charges with their ground state (2 atoms, 7×7×7 k-mesh, further k-points of its own for the field's response): 13 s on 4 vCPUs (Intel Xeon).", "phono3py and FourPhonon, phonon Boltzmann transport with three-phonon scattering and randomly sampled four-phonon processes, after a fit of force constants to given forces (2 atoms, 9,261 three-phonon q-points): 95 s on 16 vCPUs (AMD EPYC).", "Together these used 2.9 vCPU-hours."]}}